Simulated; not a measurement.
{"formula": "Ba4CaF10", "space_group": "I4/m", "property": "elastic stiffness", "method": {"name": "r²SCAN, from the stresses under strains of about 1% with the atoms relaxed, at 0 K", "program": "dft", "known_error": "In our tests of r²SCAN on semiconductors and insulators without moments, the bulk modulus was typically 6% from the measured one (167 crystals), and the shear modulus 4%, mostly too high (57)."}, "notes": ["The constants are the independent ones, in Voigt's notation, with x along a and y in the plane of a and b.", "The first three moduli are a polycrystal's, as Hill's means of Reuss's and Voigt's bounds, and they give the sound speeds and the Debye temperature. The hydrostatic bulk modulus is a single crystal's, in the limit of zero pressure. The minimum conductivity is Cahill's estimate of what vibrations alone would carry in the same solid fully disordered, at high temperature, and isn't the crystal's.", "An elastically stable crystal can still have unstable vibrations.", "The remaining notes are on the crystal's structure and ground state.", "The gap of a halide in r²SCAN is typically 25 to 35% too narrow, by our tests."], "structure": {"cell": {"a": 9.548, "c": 6.061}, "sites": [["Ba", "8h", 0.2044, 0.3981, 0], ["Ca", "2a", 0, 0, 0], ["F", "4d", 0, 0.5, 0.25], ["F", "16i", 0.0938, 0.1874, 0.2326]], "relaxed_in": "r²SCAN", "starting_structure": "a calculated one from the Alexandria database"}, "values": {"bulk_modulus_GPa": 64.8, "shear_modulus_GPa": 26.3, "young_modulus_GPa": 69.6, "poisson_ratio": 0.32, "elastically_stable": true, "elastic_constants_GPa": {"C11": 102, "C12": 45.0, "C13": 46.6, "C33": 104, "C44": 24.7, "C66": 26.2, "C16": 1.0}, "density_g_per_cm3": 4.68, "hydrostatic_bulk_modulus_GPa": 64.8, "bulk_modulus_bounds_GPa": [64.8, 64.8], "shear_modulus_bounds_GPa": [26.3, 26.4], "universal_anisotropy_index": 0.02, "bulk_over_shear_modulus": 2.46, "young_moduli_along_x_y_z_GPa": [73.6, 73.6, 74.1], "linear_compressibilities_along_x_y_z_per_TPa": [5.25, 5.25, 4.93], "longitudinal_sound_speed_km_per_s": 4.62, "transverse_sound_speed_km_per_s": 2.37, "mean_sound_speed_km_per_s": 2.66, "debye_temperature_K": 299, "minimum_lattice_thermal_conductivity_W_per_m_K": 0.75}, "ground_state": {"method": "r²SCAN", "program": "dft", "energy_above_hull_meV_per_atom": 31, "magnetic_order": "none"}, "run_times": {"this_property": ["r²SCAN relaxation in a fixed cell for the elastic constants, 5 runs (15 atoms, 81 k-points): from 6 s (1 step) to 14 s (3 steps) on 16 vCPUs (AMD EPYC), summing to 53 s."]}}